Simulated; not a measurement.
{"formula": "Mg5AgGa2", "space_group": "Pbam", "property": "orbital make-up of the electronic states", "method": {"name": "r²SCAN, with Löwdin's projections of the states", "program": "our DFT code", "known_error": "In our tests on 61 crystals, our DFT code and VASP agreed within 0.05 eV on a centre and 1 point on a share nine times in ten, but another choice of orbitals often changes a share by 10 to 60% of itself, and typically moves a centre by 0.1 eV, or by 0.3 for an early metal's d and 0.7 for a metal's p."}, "notes": ["Our DFT code projects the states on free atoms' orbitals, made orthogonal by Löwdin's method, and our own script averages over energy, so counts and shares are approximate.", "A shell's centre is the mean energy of the middle 80% of its filled states, over all its element's atoms, and its marks are the means around their 10% and 90% points. Its count includes its share of the bonds, so a formally empty shell has one too.", "Energies are from the Fermi level, and states are counted down to −12 eV, or −17 for Ga 4s and Ga 4p. A shell may have gaps between its marks, so its centre is a mean and needn't be a level. Weight in a distant band can pull a mark far out, and the centre too.", "Densities of states are of both spins, and are converged to about 5%, except beside narrow peaks and in dips. Those at the Fermi level are averaged over about 0.1 eV, so beside a steep edge they take in its tail."], "caution": "Some of these results are doubtful; see the notes after them.", "values": {"filled_shells": {"Ag 4d": {"electrons_per_atom": 9.9, "centre_eV": -5.57, "lower_mark_eV": -5.9, "upper_mark_eV": -5.0}, "Ga 4s": {"electrons_per_atom": 1.7, "centre_eV": -6.09, "lower_mark_eV": -8.3, "upper_mark_eV": -2.0}, "Ga 4p": {"electrons_per_atom": 3.4, "centre_eV": -2.57, "lower_mark_eV": -5.7, "upper_mark_eV": -0.5}}, "states_at_the_fermi_level_per_eV_per_atom": 0.34, "mean_states_per_eV_per_atom_in_ranges_from_the_fermi_level": {"−1.5 to 0 eV": 0.33, "−0.3 to 0 eV": 0.35, "0 to 0.3 eV": 0.32, "0 to 1.5 eV": 0.32}, "shares_at_the_fermi_level_percent": {"Ga 4p": 49, "Ga 4s": 5, "Ag 4d": 1, "the rest": 45}, "states_at_the_fermi_level_per_eV_per_atom_of_its_element": {"Ag 4d": 0.033, "Ga 4s": 0.072, "Ga 4p": 0.66}}, "structure": {"cell": {"a": 5.93, "b": 11.574, "c": 4.502}, "sites": [["Mg", "2a", 0, 0, 0], ["Mg", "4g", 0.1063, 0.2631, 0], ["Mg", "4h", 0.1779, 0.6074, 0.5], ["Ag", "2c", 0, 0.5, 0], ["Ga", "4h", 0.1599, 0.8597, 0.5]], "relaxed_in": "r²SCAN", "starting_structure": "a calculated one from the Alexandria database"}, "ground_state": {"method": "r²SCAN", "program": "our DFT code", "energy_above_hull_meV_per_atom": 43, "magnetic_order": "none"}, "notes_on_the_results": {"notes": ["Within 1.5 eV of the Fermi level the density of states, per eV and atom and averaged over about 0.1 eV, is highest (0.36) at +0.80 eV. Within 1.5 eV of the Fermi level it is lowest (0.26) at +1.35 eV.", "The rest of the states lies in shells that aren't named, such as most elements' outer s, or in no orbital, as between the atoms. At the Fermi level it is so large that the named shells are a poor description. Most metals' empty p shells aren't projected on, so their neighbours' counts and shares take in part of that weight."]}, "run_times": {"this_property": ["Our DFT code, r²SCAN single point with density of states (16 atoms, 144 k-points, 990-point k-mesh for the density of states): 49 s on 16 vCPUs (AMD EPYC)."]}}